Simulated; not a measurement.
{"formula": "SrFeCl4", "space_group": "I4_122", "property": "relaxed structure and formation energy", "method": {"name": "r²SCAN+U+rVV10 (U = 2.5 eV on Fe)", "program": "dft", "known_error": "On oxides and halides with a U in our tests, it missed measured formation enthalpies by 0.03 eV per atom and volumes by 2% on average. Its competing phases and elements may have used any of our builds. Put on one zero, their energies agreed within 0.13 meV per atom in nine of ten, but about one magnetic run in fifty ended in another state."}, "notes": ["A learned potential took the relaxation's first steps, and DFT finished it. No distortion of lower symmetry was looked for, except any that an order of spins or orbitals brings, so the crystal may be unstable against one.", "The hull is built from a list of measured and predicted phases of these elements, in the same method. Most of those were relaxed by a learned potential and then loosely by DFT, which in a few left the potential's cell as it was.", "The energies of the metals with a U, and of O₂, F₂ and Cl₂, each have a shift that is fitted to measured formation enthalpies.", "Our list of phases has no other structure of this formula, so none was compared.", "In our tests on five chlorides and bromides, the gap in r²SCAN with a U was up to 1.5 eV too narrow.", "r²SCAN+U+rVV10 can choose the wrong magnetic order, or give one to a crystal that really has none.", "With a U, an order of the d orbitals can distort a crystal far more than it really does."], "caution": "Some of these results are doubtful; see the notes after them.", "values": {"formation_energy_eV_per_atom": -1.959, "energy_above_hull_meV_per_atom": 78, "band_gap_eV": 2.97, "gap_is_direct": false, "least_direct_gap_eV": 3.03, "density_g_per_cm3": 2.72, "volume_Å3_per_atom": 28.98, "magnetic_order": "antiferromagnetic", "kind_of_order_is_decided_in_this_method": true, "net_moment_μB_per_formula_unit": 0.0, "dimensions_of_bonding": 3, "is_polar": false, "nearest_neighbours_Å": {"Fe–Cl": 2.31, "Sr–Cl": 2.93}, "neighbours": {"Sr": "8 Cl (4 at 2.93 and 4 at 3.09 Å)", "Fe": "4 Cl at 2.31 Å [FeCl₄ tetrahedron, angles 97 to 119°]", "Cl": "1 Fe at 2.31 Å and 2 Sr at 2.93 and 3.09 Å"}, "lowest_mixture_of_other_formulas": [{"formula": "FeCl2", "space_group": "C2/m", "share_of_atoms": 0.5, "formation_energy_eV_per_atom": -1.217, "structure_is_from": "the Materials Project"}, {"formula": "SrCl2", "space_group": "Pnma", "share_of_atoms": 0.5, "formation_energy_eV_per_atom": -2.857, "structure_is_by_analogy": true}], "energy_above_that_mixture_meV_per_atom": 78}, "structure": {"cell": {"a": 9.203, "c": 8.214}, "sites": [["Sr", "4a", 0, 0, 0], ["Fe", "4b", 0, 0, 0.5], ["Cl", "16g", 0.0064, 0.1868, 0.3132]], "relaxed_in": "r²SCAN+U+rVV10 (U = 2.5 eV on Fe)", "before_relaxation": {"source": "a calculated one from the Alexandria database", "space_group": "I4_1/amd", "origin_choice": 2, "cell": {"a": 9.351, "c": 8.198}, "sites": [["Sr", "4a", 0, 0.75, 0.125], ["Fe", "4b", 0, 0.25, 0.375], ["Cl", "16h", 0, 0.0658, 0.1899]]}}, "notes_on_the_results": {"notes": ["The crystal's relaxation began in space group I4_1/amd with 12 atoms in the primitive cell, and didn't keep that symmetry.", "Through its 8 Cl, Sr shares edges with 4 Sr and 2 Fe, and corners with 4 Fe. Through its 4 Cl, Fe shares edges with 2 Sr, and corners with 4 Sr.", "The formation energy is relative to fcc Sr (ferromagnetic in r²SCAN+rVV10, unlike the real metal; the moments lower that metal by about 8 meV per Sr atom), Fe's fitted energy and Cl₂'s fitted energy.", "The SrCl₂ in the mixture lies 9 meV per atom below a measured form, which is in space group Fm-3m (COD 1541509).", "Occupations of the d shells' natural orbitals, out of 1 for each spin, with U = 2.5 eV on Fe: Fe, majority 1.00 × 3, 0.99 × 2 and minority 0.99, 0.11, 0.07 × 2, 0.05.", "The electrons with a U may settle in several states, and this is the lowest that a search found in this cell. The orbitals with a U have less symmetry than the starting structure, and the atoms were free to follow.", "The band gap is indirect, from a point near k = (0.49, 0.49, 0.49) to Γ. The least direct gap lies at a point near k = (0.55, 0.45, 0.44). Here k is in the reciprocal axes of the conventional cell."]}, "run_times": {"relaxation_and_ground_state": ["The learned potential PET-OMat, first guess at the structure, which DFT may not use (12 atoms): 7 s on 4 vCPUs (Intel Xeon).", "r²SCAN+U+rVV10 single point, 2 runs (12 atoms, 3×3×3 k-mesh): 30 s (light settings) and 60 s (spin-polarised) on 4 vCPUs (Intel Xeon).", "r²SCAN+U+rVV10 search for the lowest filling of the orbitals, 3 runs (12 atoms, 2×2×2 k-mesh, spin-polarised, light settings): 1.7 to 3.6 min each on 4 vCPUs (Intel Xeon), summing to 7.8 min.", "r²SCAN+U+rVV10 single point, 9 runs (12 atoms, spin-polarised): from 18 s (3×3×3 k-mesh, light settings) to 91 s (3×3×3 k-mesh) on 4 vCPUs (Intel Xeon), summing to 5.9 min.", "r²SCAN+U+rVV10 single point, 3 runs (24 atoms, 16 k-points, spin-polarised, light settings): 16 to 21 s each on 16 vCPUs (Intel Xeon), summing to 55 s.", "r²SCAN+U+rVV10 relaxation, 5 runs (12 atoms, spin-polarised): from 8 s (3×3×3 k-mesh, 2 steps) to 26 s (5×5×5 k-mesh, 2 steps) on 16 vCPUs (Intel Xeon), summing to 80 s.", "r²SCAN+U+rVV10 single point with band energies, 2 runs (12 atoms, 5×5×5 k-mesh, spin-polarised): 24 s (bands at 55 k-points) and 42 s (bands at 42 k-points) on 16 vCPUs (Intel Xeon).", "Together these used 1.9 vCPU-hours."]}}